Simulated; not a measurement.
{"formula": "SrPd", "space_group": "Pnma", "property": "orbital make-up of the electronic states", "method": {"name": "r²SCAN, with Löwdin's projections of the states", "program": "our DFT code", "known_error": "In our tests on 61 crystals, our DFT code and VASP agreed within 0.05 eV on a centre and 1 point on a share nine times in ten, but another choice of orbitals often changes a share by 10 to 60% of itself, and typically moves a centre by 0.1 eV, or by 0.3 for an early metal's d and 0.7 for a metal's p."}, "notes": ["Our DFT code projects the states on free atoms' orbitals, made orthogonal by Löwdin's method, and our own script averages over energy, so counts and shares are approximate.", "A shell's centre is the mean energy of the middle 80% of its filled states, over all its element's atoms, and its marks are the means around their 10% and 90% points. Its count includes its share of the bonds, so a formally empty shell has one too.", "Energies are from the Fermi level, and states are counted down to −12 eV. A shell may have gaps between its marks, so its centre is a mean and needn't be a level. Weight in a distant band can pull a mark far out, and the centre too.", "Densities of states are of both spins, and are converged to about 5%, except beside narrow peaks and in dips. Those at the Fermi level are averaged over about 0.1 eV, so beside a steep edge they take in its tail.", "The rest of the states lies in shells that aren't named, such as most elements' outer s, or in no orbital, as between the atoms. Most metals' empty p shells aren't projected on, so their neighbours' counts and shares take in part of that weight.", "The empty d shell of Sr is projected on for the shares, and not for the counts.", "The d shell of Sr is wide enough to take in part of the neighbours' states, so its weight at the Fermi level can be too high."], "structure": {"cell": {"a": 7.993, "b": 4.505, "c": 6.037}, "sites": [["Sr", "4c", 0.1824, 0.25, 0.1308], ["Pd", "4c", 0.0347, 0.25, 0.6244]], "relaxed_in": "r²SCAN", "starting_structure": "a calculated one from the Alexandria database"}, "values": {"filled_shells": {"Pd 4d": {"electrons_per_atom": 9.7, "centre_eV": -2.33, "lower_mark_eV": -3.2, "upper_mark_eV": -1.4}}, "states_at_the_fermi_level_per_eV_per_atom": 0.17, "mean_states_per_eV_per_atom_in_ranges_from_the_fermi_level": {"−1.5 to 0 eV": 0.68, "−0.3 to 0 eV": 0.46, "0 to 0.3 eV": 0.15, "0 to 1.5 eV": 0.4}, "shares_at_the_fermi_level_percent": {"Sr 4d": 45, "Pd 4d": 20, "the rest": 35}, "states_at_the_fermi_level_per_eV_per_atom_of_its_element": {"Sr 4d": 0.15, "Pd 4d": 0.065}}, "ground_state": {"method": "r²SCAN", "program": "our DFT code", "energy_above_hull_meV_per_atom": 8, "magnetic_order": "none"}, "notes_on_the_results": {"notes": ["Within 1.5 eV of the Fermi level the density of states, per eV and atom and averaged over about 0.1 eV, is highest (1.58) at the lower end of that range. Within 1.5 eV of the Fermi level it is lowest (0.11) at +0.10 eV.", "The remaining notes are on the crystal's structure and ground state.", "The crystal lies 8 meV per atom above another structure of this formula, one from the Materials Project in space group Cmcm."]}, "run_times": {"this_property": ["Our DFT code, r²SCAN single point with density of states, 2 runs (8 atoms, 240 k-points, 1,485-point k-mesh for the density of states): 21 to 25 s each on 16 vCPUs (AMD EPYC).", "Of these, the runs added for the analysis of the shells (methods run: r²SCAN) used 5.6 vCPU-minutes.", "Of these, the runs added for the analysis of the Fermi level (methods run: r²SCAN) used 6.7 vCPU-minutes.", "A calculation may also rest on runs that weren't added for it."]}}